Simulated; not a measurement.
{"formula": "Rb3PaU2Se6", "space_group": "C2/m", "property": "magnetic ground state among collinear orders", "method": {"name": "r²SCAN+rVV10", "program": "dft", "known_error": "On compounds of Ce, Yb and the actinides in our tests, it told rightly whether a magnet has a net moment or is an antiferromagnet in 29 of 41, and gave moments to 30 of 43 that have no magnetic order. Its competing phases and elements may have used any of our builds. Put on one zero, their energies agreed within 0.13 meV per atom in nine of ten, but about one magnetic run in fifty ended in another state."}, "notes": ["The moments are spins alone, and a site's is that within a sphere whose radius is about 0.4 of its atom's shortest bond.", "A label such as Se1 counts that element's sites, in the structure's order.", "The values with spin–orbit coupling rest on a further run, with no atom moved and the spins started along c. All the others leave it out. A small change in an actinide's spin doesn't show that the coupling matters little.", "Few compounds of Pa have been made, so a missing competing phase is likelier than usual.", "A partly filled 5f shell has several states in r²SCAN, and a calculation can end in one that is up to 0.1 eV per atom above the lowest, with another gap and another ranking of the magnetic orders.", "The moments on protactinium and uranium are the spins alone, without the orbital moment, which opposes the spin and is usually as large or larger. The real moments on protactinium and uranium, and their order, may be quite different, or they may vanish.", "r²SCAN puts the filled 5f levels of protactinium and uranium too high and the empty ones too low, which can close a gap.", "r²SCAN+rVV10 can give a metal moments that are too large, or that the real one lacks, and can choose the wrong order."], "caution": "Some of these results are doubtful; see the notes after them.", "values": {"magnetic_order": "antiferromagnetic", "kind_of_order_is_decided_in_this_method": false, "net_moment_μB_per_formula_unit": 0.0, "site_moments_μB": {"Pa": [1.28, -1.28], "U": [2.67, -2.67], "Se1": [0.03, -0.03], "Se2": [0.03, -0.03]}, "with_spin_orbit": {"sizes_of_spin_moments_μB": {"Pa": 1.13, "U": 2.52}}, "without_it_on_the_same_k_points": {"sizes_of_spin_moments_μB": {"Pa": 1.28, "U": 2.67}}, "list_of_orders": [{"order": "parallel spins with another filling of the orbitals", "energy_meV_per_magnetic_atom": -18.9}, {"order": "the ground state's order (spins opposed in none of the U–U pairs at 4.22 Å, none at 4.25 Å and all of the Pa–U pairs at 8.38 Å)", "energy_meV_per_magnetic_atom": -2.8}, {"order": "parallel spins", "energy_meV_per_magnetic_atom": 0}, {"order": "spins opposed in all of the U–U pairs at 4.22 Å, none at 4.25 Å and half of the Pa–U pairs at 8.38 Å", "energy_meV_per_magnetic_atom": 28}]}, "structure": {"cell": {"a": 7.341, "b": 12.73, "c": 8.381, "beta": 107.01}, "sites": [["Rb", "2a", 0, 0, 0], ["Rb", "4g", 0, 0.3318, 0], ["Pa", "2d", 0, 0.5, 0.5], ["U", "4h", 0, 0.1658, 0.5], ["Se", "4i", 0.2407, 0, 0.7058], ["Se", "8j", 0.232, 0.3354, 0.7046]], "relaxed_in": "r²SCAN+rVV10", "starting_structure": "a calculated one from the Alexandria database"}, "ground_state": {"method": "r²SCAN+rVV10", "program": "dft", "energy_above_hull_meV_per_atom": 8}, "notes_on_the_results": {"notes": ["By their coarse meshes of k-points, the list's energies can be several meV off.", "The magnetic order is undecided, since the lowest states are too close to rank with confidence. One of them has a net moment of 8.0 μB per formula unit, and the values are for another. Spins are parallel out to 7.35 Å, and opposed in all of the Pa–U pairs at 8.38 Å and in all of the Pa–Pa pairs at 8.38 Å. The spins form alternating (001) layers, 8.0 Å apart.", "This is the lowest state found from 14 collinear starts. The list's distances and energies, per Pa or U atom, are from rougher runs with fewer k-points, on the structure relaxed from parallel spins. With the full k-points, and relaxed only where that promised a gain, this state lies 3.6 meV per Pa or U atom below the state that is the list's zero. Relaxing this order promised next to no gain, so its structure is the one to which the parallel start relaxed. The list leaves out further states, from +28 up."]}}